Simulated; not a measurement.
{"formula": "La3RhAuO", "space_group": "P2_1/m", "property": "Bader charges", "method": {"name": "r²SCAN, with Bader's analysis of the density", "program": "our DFT code", "known_error": "In our tests on over 100 crystals, our DFT code's and VASP's mean charges of an element differed by 0.01 e in the median, and by about 0.3 e at most, in perchlorates, where our DFT code's match a calculation with all the electrons."}, "notes": ["Sites are numbered by element in the order of the structure's list, and are given only where an element's atoms differ by 0.05 e or more.", "A Bader charge is not an oxidation state: in a salt it's usually smaller, and in an alloy it also counts how the atoms share the space.", "Our own script averages the atoms' charges, and gives any maximum of the density on a bond between two like atoms of a non-metal or metalloid to those atoms.", "Electrons between the atoms, as in an electride, count as an atom's unless the density has a maximum there.", "The values leave out spin–orbit coupling."], "values": {"mean_charges_e": {"La": 1.52, "Rh": -1.73, "Au": -1.46, "O": -1.36}, "charges_of_unlike_sites_e": {"La1": 1.25, "La2": 1.8, "La3": 1.5}, "mean_basin_volumes_Å3": {"La": 25.5, "Rh": 31.9, "Au": 40.0, "O": 13.7}}, "structure": {"cell": {"a": 8.66, "b": 4.16, "c": 9.182, "beta": 101.16}, "sites": [["La", "2e", 0.0691, 0.25, 0.3324], ["La", "2e", 0.3152, 0.25, 0.9758], ["La", "2e", 0.6217, 0.25, 0.3564], ["Rh", "2e", 0.1554, 0.25, 0.6474], ["Au", "2e", 0.6746, 0.25, 0.725], ["O", "2e", 0.5854, 0.25, 0.0918]], "relaxed_in": "r²SCAN", "starting_structure": "a calculated one from the Alexandria database"}, "ground_state": {"method": "r²SCAN", "program": "our DFT code", "energy_above_hull_meV_per_atom": 48, "magnetic_order": "none"}, "run_times": {"this_property": ["Our DFT code, r²SCAN single point with Bader charges (12 atoms, 300 k-points): 27 s on 16 vCPUs (AMD EPYC)."]}}